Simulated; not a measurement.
{"formula": "AgRhS2", "space_group": "P6_3/mmc", "property": "Bader charges", "method": {"name": "r²SCAN, with Bader's analysis of the density", "program": "our DFT code", "known_error": "In our tests on over 100 crystals, our DFT code's and VASP's mean charges of an element differed by 0.01 e in the median, and by about 0.3 e at most, in perchlorates, where our DFT code's match a calculation with all the electrons."}, "notes": ["A Bader charge is not an oxidation state: in a salt it's usually smaller, and in an alloy it also counts how the atoms share the space.", "Our own script averages the atoms' charges, and gives any maximum of the density on a bond between two like atoms of a non-metal or metalloid to those atoms.", "The remaining notes are on the crystal's structure and ground state.", "r²SCAN puts Cu's and Ag's filled d levels too high, so such a compound's gap is typically 0.6 to 1.1 eV too narrow, and can close."], "structure": {"cell": {"a": 3.533, "c": 14.299}, "sites": [["Ag", "2c", "1/3", "2/3", 0.25], ["Rh", "2a", 0, 0, 0], ["S", "4f", "1/3", "2/3", 0.084]], "relaxed_in": "r²SCAN", "starting_structure": "a calculated one from the Alexandria database"}, "values": {"mean_charges_e": {"Ag": 0.32, "Rh": 0.64, "S": -0.48}, "mean_basin_volumes_Å3": {"Ag": 24.7, "Rh": 13.8, "S": 19.4}}, "ground_state": {"method": "r²SCAN", "program": "our DFT code", "energy_above_hull_meV_per_atom": 0, "magnetic_order": "none"}, "run_times": {"this_property": ["Our DFT code, r²SCAN single point with Bader charges (8 atoms, 363 k-points): 11 s on 4 vCPUs (AMD EPYC)."]}}